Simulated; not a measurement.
{"material": "HfO2 with Sc on 6.25% of the cation sites and F on 3.12% of the anion sites, stress-free", "series": ["Fluorite oxides with 2 Sc on cation sites and 2 F on anion sites, in a cell of 32 formula units, stress-free: the host changes", "HfO2 with 2 X on cation sites and 2 F on anion sites, in a cell of 32 formula units, stress-free: the element X changes", "HfO2 with n Sc on cation sites and n F on anion sites, in a cell of 32 formula units, stress-free: the number n changes", "HfO2 with 2 Sc on cation sites and 2 X on anion sites, in a cell of 32 formula units, stress-free: the element X changes"], "method": "Plane-wave PAW DFT in our DFT code, with static nuclei, in a neutral periodic cell of 32 formula units, Hf30Sc2O62F2. Structures were searched with the learned potential PET-MAD, which also proposed the steps, and relaxed on r²SCAN+rVV10's forces at the k-point (¼, ¼, ¼). Values in r²SCAN, PBEsol and LDA are each relaxed again in that functional, on its own lattice, and HSE06's are single points on the r²SCAN+rVV10 structures. Energies, gaps and charges are taken on four k-points that include Γ, after a search for lower electronic states, which also tries spin in the main method, and in the others if the gap is narrow. A gap is between the last filled and the first empty level there, a defect's included. The smooth cutoff is centred at 570 eV, or 510 eV in HSE06. The cell's edges are free and its angles held, but for the monoclinic phase's own. The polar phase's long axis is a, its polar and spacer layers alternate along b, and its polar axis is c. Space groups are those of the pure oxides. Each phase was tested for a plateau by relaxing its atoms further, towards 0.001 eV/Å, and then its cell if they moved, and any fall of over 0.5 meV per formula unit was kept. The cations are in one fixed quasi-random arrangement. Coordinations are Hoppe's effective ones, with their weighted bond lengths. PET-MAD tried each compensating vacancy or guest anion on each site in turn, separately in each stress-free phase. The search for the tetragonal phase leans against forms in which Hf and Zr lose their eighth bond, and of two searches for a sevenfold phase, one that keeps it whole is preferred to one that half collapses. Two cells' levels are lined up by the mean electrostatic potential at their O atoms. There is no vibrational, surface or interface energy.", "known_errors": ["The checks against measurements give mean differences, for r²SCAN+rVV10 unless another method is named. Our marks were set beforehand. A value's is in brackets, and changes between compositions or stresses have to be within 50% of their size, with 80% going the right way.", "The polar phase's lattice constants, against measured ones of HfO2 with Ce, Y or Zr and of ZrO2: 0.6% off on 16 values (mark 1%). This met our marks.", "The HSE06 gap, against a film of Hf0.5Zr0.5O2: 6% too high on 1 value (mark 10%). This met our marks.", "The tetragonal phase's energy over the monoclinic's at 0 K, against the heats of that change in hot HfO2 and ZrO2: 28% too high on 2 values (mark 30%); the change is 98% off. This missed our marks.", "Whether the dopants with which one lab found a high remanent polarisation (Y, La, Sr, Ba, Nd, Sm and Er) favour polar over monoclinic HfO2, at 6.25%, more than those with a low one (Al, Ga, In, Mg, Co and Ni): 42 of 42 pairs go the right way. This met our marks. The order within either group wasn't tested.", "Which way HfO2's phases move with more Y, Sr, Ba, Mg or Ce, against experiment: 5 of 6 go the right way. This met our marks. The wrong one is Mg's.", "Other dopants weren't checked, nor the effects of vacancies or strain.", "VASP's r²SCAN+rVV10 differs by 6% on 23 energies (of 36 meV per formula unit on average).", "In undoped crystals, on 33 energies (of 47 meV per formula unit on average), the differences from the RPA are 6% for r²SCAN+rVV10, 33% for r²SCAN, 13% for PBEsol, 35% for LDA and 50% for HSE06.", "A doped cell's stress-free phases are searched twice, the second time harder. So a lower form may remain.", "Another quasi-random arrangement of the dopants changed 84 energies between phases by 24% on average, and 28 meV per formula unit at most."], "energy_over_the_polar_phase_meV_per_formula_unit": {"monoclinic (P2₁/c)": {"r²SCAN+rVV10": -43.0, "r²SCAN": -60.0, "PBEsol": -59.3, "LDA": -48.5, "HSE06": -68.4, "methods_agree_on_the_sign": "yes"}, "antipolar orthorhombic (Pbca)": {"r²SCAN+rVV10": -18.2, "r²SCAN": -14.5, "PBEsol": -15.3, "LDA": -17.2, "HSE06": -11.8, "methods_agree_on_the_sign": "yes"}, "tetragonal (P4₂/nmc)": {"r²SCAN+rVV10": 78.8, "r²SCAN": 78.6, "PBEsol": 72.0, "LDA": 67.4, "HSE06": 72.9, "methods_agree_on_the_sign": "yes"}, "non-polar orthorhombic (Pbcn)": {"r²SCAN+rVV10": 74.0, "r²SCAN": 29.4, "PBEsol": 69.0, "LDA": 129.8, "HSE06": 3.6, "methods_agree_on_the_sign": "yes"}}, "lowest_of_these": {"r²SCAN+rVV10": "monoclinic", "r²SCAN": "monoclinic", "PBEsol": "monoclinic", "LDA": "monoclinic", "HSE06": "monoclinic"}, "r²SCAN+rVV10_over_the_polar_phase_in_two_other_quasi_random_arrangements_searched_once_meV_per_formula_unit": [{"monoclinic": -43.4, "antipolar": -16.0, "tetragonal": 76.7, "Pbcn": 65.1}, {"monoclinic": -44.6, "antipolar": -17.5, "tetragonal": 77.2, "Pbcn": 71.5}], "changes": {"from": "HfO2, stress-free", "the monoclinic (P2₁/c) phase's energy over the polar phase's, in meV per formula unit": {"r²SCAN+rVV10": 1.2, "r²SCAN": 1.7, "PBEsol": 1.5, "LDA": 1.1, "HSE06": 0.9, "methods_agree_on_the_sign": "too close to tell"}, "the antipolar orthorhombic (Pbca) phase's energy over the polar phase's, in meV per formula unit": {"r²SCAN+rVV10": 1.6, "r²SCAN": 1.5, "PBEsol": 1.4, "LDA": 1.4, "HSE06": 1.6, "methods_agree_on_the_sign": "too close to tell"}, "the tetragonal (P4₂/nmc) phase's energy over the polar phase's, in meV per formula unit": {"r²SCAN+rVV10": -2.5, "r²SCAN": -4.1, "PBEsol": -3.3, "LDA": -0.9, "HSE06": -4.3, "methods_agree_on_the_sign": "too close to tell"}, "the non-polar orthorhombic (Pbcn) phase's energy over the polar phase's, in meV per formula unit": {"r²SCAN+rVV10": 8.1, "r²SCAN": 9.0, "PBEsol": 6.4, "LDA": 6.8, "HSE06": 7.7, "methods_agree_on_the_sign": "yes"}, "the polar phase's gap, in eV": {"r²SCAN+rVV10": -0.1, "r²SCAN": -0.1, "PBEsol": -0.07, "LDA": -0.07, "HSE06": -0.05, "methods_agree_on_the_sign": "yes"}, "the polar phase's last filled and first empty levels, in eV": {"HSE06": [0.0, -0.06]}}, "phases": {"polar orthorhombic (Pca2₁)": {"search": "PET-MAD relaxed 171 starts, of which 171 kept this phase, and r²SCAN+rVV10 refined 17.", "r²SCAN+rVV10": {"a_b_c_A": [5.229, 5.018, 5.049], "volume_per_cation_site_A3": 33.12, "by_element": {"Sc": {"coordination": 6.9, "bond_A": 2.147, "bader_charge_e": 2.14}, "Hf": {"coordination": 6.8, "bond_A": 2.13, "bader_charge_e": 2.73}, "O": {"coordination": 3.4, "bond_A": 2.128, "bader_charge_e": -1.36}, "F": {"coordination": 2.9, "bond_A": 2.205, "bader_charge_e": -0.82}}, "mean_anion_shifts_from_fluorite_A": {"tetragonal_along_a": 0.35, "polar_along_c": 0.284, "antipolar_along_c": 0.287}, "rms_shift_from_the_pure_phase_A": 0.05}, "r²SCAN": {"a_b_c_A": [5.245, 5.029, 5.065]}, "PBEsol": {"a_b_c_A": [5.226, 5.017, 5.048]}, "LDA": {"a_b_c_A": [5.179, 4.976, 5.003]}, "gap_eV": {"r²SCAN+rVV10": 4.88, "r²SCAN": 4.88, "PBEsol": 4.31, "LDA": 4.3, "HSE06": 6.09}, "lowest_sites_found": [{"what": "F", "bonded_sites": ["Hf", "Hf", "Sc"], "nearest_dopant_A": 2.0}, {"what": "F", "bonded_sites": ["Hf", "Hf", "Sc"], "nearest_dopant_A": 2.0}]}, "monoclinic (P2₁/c)": {"search": "PET-MAD relaxed 171 starts, of which 171 kept this phase, and r²SCAN+rVV10 refined 12.", "r²SCAN+rVV10": {"a_b_c_A": [5.268, 5.097, 5.175], "angles_deg": [90.0, 90.0, 99.3], "volume_per_cation_site_A3": 34.28, "by_element": {"Sc": {"coordination": 6.8, "bond_A": 2.141, "bader_charge_e": 2.14}, "Hf": {"coordination": 6.7, "bond_A": 2.125, "bader_charge_e": 2.72}, "O": {"coordination": 3.5, "bond_A": 2.125, "bader_charge_e": -1.36}, "F": {"coordination": 2.9, "bond_A": 2.176, "bader_charge_e": -0.81}}}, "r²SCAN": {"a_b_c_A": [5.297, 5.119, 5.173], "angles_deg": [90.0, 90.0, 99.5]}, "PBEsol": {"a_b_c_A": [5.275, 5.102, 5.168], "angles_deg": [90.0, 90.0, 99.6]}, "LDA": {"a_b_c_A": [5.22, 5.054, 5.133], "angles_deg": [90.0, 90.0, 99.6]}, "gap_eV": {"r²SCAN+rVV10": 4.61, "r²SCAN": 4.62, "PBEsol": 4.01, "LDA": 3.98, "HSE06": 5.75}, "last_filled_and_first_empty_levels'_shifts_from_the_polar_phase_eV": {"HSE06": [0.02, -0.32]}, "lowest_sites_found": [{"what": "F", "bonded_sites": ["Hf", "Hf", "Sc"], "nearest_dopant_A": 2.0}, {"what": "F", "bonded_sites": ["Hf", "Hf", "Sc"], "nearest_dopant_A": 2.0}]}, "antipolar orthorhombic (Pbca)": {"search": "PET-MAD relaxed 171 starts, of which 171 kept this phase, and r²SCAN+rVV10 refined 11.", "r²SCAN+rVV10": {"a_b_c_A": [5.217, 4.991, 5.054], "volume_per_cation_site_A3": 32.89, "by_element": {"Sc": {"coordination": 7.0, "bond_A": 2.15, "bader_charge_e": 2.14}, "Hf": {"coordination": 6.8, "bond_A": 2.132, "bader_charge_e": 2.73}, "O": {"coordination": 3.5, "bond_A": 2.13, "bader_charge_e": -1.36}, "F": {"coordination": 2.9, "bond_A": 2.204, "bader_charge_e": -0.82}}}, "r²SCAN": {"a_b_c_A": [5.227, 5.006, 5.068]}, "PBEsol": {"a_b_c_A": [5.215, 4.99, 5.052]}, "LDA": {"a_b_c_A": [5.173, 4.948, 5.006]}, "gap_eV": {"r²SCAN+rVV10": 4.83, "r²SCAN": 4.81, "PBEsol": 4.24, "LDA": 4.24, "HSE06": 6.03}, "last_filled_and_first_empty_levels'_shifts_from_the_polar_phase_eV": {"HSE06": [-0.11, -0.17]}, "lowest_sites_found": [{"what": "F", "bonded_sites": ["Hf", "Hf", "Sc"], "nearest_dopant_A": 2.0}, {"what": "F", "bonded_sites": ["Hf", "Hf", "Sc"], "nearest_dopant_A": 2.0}]}, "tetragonal (P4₂/nmc)": {"search": "PET-MAD relaxed 227 starts, of which 195 kept this phase, and r²SCAN+rVV10 refined 18.", "r²SCAN+rVV10": {"a_b_c_A": [5.181, 5.052, 5.055], "volume_per_cation_site_A3": 33.08, "by_element": {"Sc": {"coordination": 6.2, "bond_A": 2.109, "bader_charge_e": 2.13}, "Hf": {"coordination": 6.6, "bond_A": 2.133, "bader_charge_e": 2.74}, "O": {"coordination": 3.3, "bond_A": 2.132, "bader_charge_e": -1.37}, "F": {"coordination": 2.3, "bond_A": 2.142, "bader_charge_e": -0.81}}, "rms_shift_from_the_pure_phase_A": 0.15, "share_of_Hf_and_Zr_with_eight_bonds_of_those_that_vacancies_allow": 0.9}, "r²SCAN": {"a_b_c_A": [5.206, 5.064, 5.068]}, "PBEsol": {"a_b_c_A": [5.174, 5.051, 5.054]}, "LDA": {"a_b_c_A": [5.107, 5.008, 5.009]}, "gap_eV": {"r²SCAN+rVV10": 5.17, "r²SCAN": 5.21, "PBEsol": 4.57, "LDA": 4.49, "HSE06": 6.35}, "last_filled_and_first_empty_levels'_shifts_from_the_polar_phase_eV": {"HSE06": [-0.14, 0.13]}, "lowest_sites_found": [{"what": "F", "bonded_sites": ["Hf", "Hf", "Hf", "Sc"], "nearest_dopant_A": 2.1}, {"what": "F", "bonded_sites": ["Hf", "Hf", "Hf", "Sc"], "nearest_dopant_A": 2.1}]}, "non-polar orthorhombic (Pbcn)": {"search": "PET-MAD relaxed 171 starts, of which 171 kept this phase, and r²SCAN+rVV10 refined 13.", "r²SCAN+rVV10": {"a_b_c_A": [5.713, 4.9, 5.208], "volume_per_cation_site_A3": 36.45, "by_element": {"Sc": {"coordination": 5.9, "bond_A": 2.093, "bader_charge_e": 2.15}, "Hf": {"coordination": 5.8, "bond_A": 2.079, "bader_charge_e": 2.74}, "O": {"coordination": 2.9, "bond_A": 2.077, "bader_charge_e": -1.37}, "F": {"coordination": 2.9, "bond_A": 2.211, "bader_charge_e": -0.82}}}, "r²SCAN": {"a_b_c_A": [5.739, 4.904, 5.226]}, "PBEsol": {"a_b_c_A": [5.715, 4.904, 5.204]}, "LDA": {"a_b_c_A": [5.643, 4.88, 5.151]}, "gap_eV": {"r²SCAN+rVV10": 5.35, "r²SCAN": 5.3, "PBEsol": 4.73, "LDA": 4.79, "HSE06": 6.52}, "last_filled_and_first_empty_levels'_shifts_from_the_polar_phase_eV": {"HSE06": [-0.38, 0.04]}, "lowest_sites_found": [{"what": "F", "bonded_sites": ["Hf", "Hf", "Sc"], "nearest_dopant_A": 2.0}, {"what": "F", "bonded_sites": ["Hf", "Hf", "Sc"], "nearest_dopant_A": 2.0}]}}, "r²SCAN+rVV10_structure_of_the_polar_phase": {"cell_A": [[10.458, 0.0, 0.0], [0.0, 10.035, 0.0], [0.0, 0.0, 10.099]], "fractional_positions": {"Sc": "0.0226 0.0190 0.0067; 0.2276 0.5204 0.2546", "Hf": "0.0166 0.0093 0.4985; 0.9848 0.2436 0.2489; 0.9834 0.2403 0.7503; 0.0178 0.5093 0.0030; 0.0182 0.5070 0.4974; 0.9843 0.7431 0.2494; 0.9860 0.7354 0.7421; 0.2328 0.0097 0.2503; 0.2312 0.0063 0.7503; 0.2641 0.2368 0.9913; 0.2657 0.2420 0.5007; 0.2332 0.5078 0.7501; 0.2648 0.7426 0.0001; 0.2670 0.7414 0.4989; 0.5169 0.0084 0.0012; 0.5165 0.0077 0.5011; 0.4912 0.2375 0.2539; 0.4846 0.2400 0.7495; 0.5125 0.5082 0.9999; 0.5148 0.5097 0.4988; 0.4814 0.7404 0.2498; 0.4827 0.7412 0.7497; 0.7375 0.0083 0.2487; 0.7353 0.0092 0.7501; 0.7685 0.2404 0.9993; 0.7674 0.2414 0.5005; 0.7334 0.5081 0.2510; 0.7329 0.5080 0.7512; 0.7585 0.7366 0.0029; 0.7659 0.7411 0.5001", "O": "0.1370 0.1501 0.1255; 0.1176 0.1471 0.3748; 0.1319 0.1438 0.6245; 0.1215 0.1504 0.8730; 0.0673 0.4123 0.1803; 0.1836 0.4108 0.4343; 0.0653 0.4112 0.6819; 0.1860 0.4126 0.9333; 0.1281 0.6529 0.1234; 0.1168 0.6484 0.3759; 0.1324 0.6451 0.6242; 0.1145 0.6455 0.8738; 0.0659 0.9147 0.1873; 0.1856 0.9129 0.4328; 0.0645 0.9091 0.6807; 0.1817 0.9104 0.9296; 0.3846 0.1136 0.1241; 0.3681 0.1065 0.3739; 0.3833 0.1048 0.6246; 0.3681 0.1021 0.8736; 0.4334 0.3395 0.4292; 0.3157 0.3378 0.6835; 0.4326 0.3380 0.9326; 0.3821 0.6068 0.1236; 0.3683 0.6074 0.3756; 0.3820 0.6040 0.6250; 0.3653 0.6058 0.8742; 0.3174 0.8429 0.1794; 0.4339 0.8406 0.4307; 0.3162 0.8386 0.6808; 0.4352 0.8398 0.9308; 0.6354 0.1447 0.1261; 0.6189 0.1441 0.3756; 0.6332 0.1454 0.6253; 0.6172 0.1440 0.8760; 0.5611 0.4102 0.1819; 0.6825 0.4096 0.4302; 0.5652 0.4107 0.6813; 0.6836 0.4115 0.9320; 0.6311 0.6436 0.1256; 0.6172 0.6458 0.3751; 0.6328 0.6446 0.6257; 0.6143 0.6443 0.8761; 0.5672 0.9106 0.1810; 0.6852 0.9109 0.4312; 0.5668 0.9103 0.6810; 0.6880 0.9100 0.9319; 0.8838 0.1087 0.1257; 0.8679 0.1050 0.3752; 0.8827 0.1045 0.6242; 0.8676 0.1061 0.8735; 0.8153 0.3409 0.1810; 0.9329 0.3395 0.4304; 0.8155 0.3394 0.6809; 0.9336 0.3422 0.9298; 0.8804 0.6055 0.1237; 0.8667 0.6051 0.3739; 0.8830 0.6028 0.6232; 0.8655 0.6136 0.8742; 0.8173 0.8398 0.1768; 0.9335 0.8389 0.4326; 0.8173 0.8379 0.6844", "F": "0.3146 0.3425 0.1821; 0.9361 0.8415 0.9323"}}, "run_times": ["one phase's search with PET-MAD, and its r²SCAN+rVV10 relaxations in our DFT code, 20 runs (96 atoms): 476 to 3,229 s each on 8 vCPUs (AMD EPYC, Intel Xeon).", "tighter r²SCAN+rVV10 relaxations of the phases in our DFT code, 15 runs (96 atoms): 47 to 330 s each on 8 vCPUs (AMD EPYC, Intel Xeon).", "r²SCAN+rVV10 single points in our DFT code, with a search for lower electronic states and Bader charges (96 atoms): 1,387 s on 8 vCPUs (AMD EPYC).", "the phases, bands and saddle relaxed again in r²SCAN, in our DFT code, with steps from PET-MAD (96 atoms): 1,618 s on 8 vCPUs (AMD EPYC).", "tighter r²SCAN relaxations of the phases in our DFT code (96 atoms): 516 s on 8 vCPUs (Intel Xeon).", "r²SCAN single points in our DFT code, with a search for lower electronic states (96 atoms): 1,017 s on 8 vCPUs (AMD EPYC).", "the phases, bands and saddle relaxed again in PBEsol, in our DFT code, with steps from PET-MAD (96 atoms): 2,180 s on 8 vCPUs (AMD EPYC).", "tighter PBEsol relaxations of the phases in our DFT code (96 atoms): 380 s on 8 vCPUs (Intel Xeon).", "PBEsol single points in our DFT code, with a search for lower electronic states (96 atoms): 334 s on 8 vCPUs (AMD EPYC).", "the phases, bands and saddle relaxed again in LDA, in our DFT code, with steps from PET-MAD (96 atoms): 2,456 s on 8 vCPUs (AMD EPYC).", "tighter LDA relaxations of the phases in our DFT code (96 atoms): 220 s on 8 vCPUs (AMD EPYC).", "LDA single points in our DFT code, with a search for lower electronic states (96 atoms): 246 s on 8 vCPUs (AMD EPYC).", "HSE06 single points in our DFT code, with a search for lower electronic states (96 atoms): 2,840 s on 16 vCPUs (AMD EPYC).", "r²SCAN+rVV10 single points in our DFT code, with a search for lower electronic states, 3 runs (96 atoms): 330 to 556 s each on 8 vCPUs (AMD EPYC, Intel Xeon).", "HSE06 single points in our DFT code, with a search for lower electronic states (96 atoms): 93 s on one H100."]}